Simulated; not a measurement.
{"formula": "Ca2BiCrO6", "space_group": "Cmc2_1", "property": "magnetic ground state among collinear orders", "method": {"name": "r²SCAN+U (U = 1 eV on Cr)", "program": "dft", "known_error": "On oxides and halides with a U in our tests, it told rightly whether a magnet has a net moment or is an antiferromagnet in 158 of 184, missed measured ordered moments by 0.3 μB on average, and gave an order to 10 of 11 that really have none. Its competing phases and elements may have used one too. Put on one zero, their energies agreed within 0.13 meV per atom in nine of ten, but about one magnetic run in fifty ended in another state."}, "notes": ["The moments are spins alone, and a site's is that within a sphere whose radius is about 0.4 of its atom's shortest bond.", "The values with spin–orbit coupling rest on a further run, with no atom moved and the spins started along c. All the others leave it out."], "caution": "Some of these results are doubtful; see the notes after them.", "values": {"magnetic_order": "ferromagnetic", "kind_of_order_is_decided_in_this_method": false, "net_moment_μB_per_formula_unit": 1.0, "magnetisation_T": 0.08, "site_moments_μB": {"Cr": 0.8}, "with_spin_orbit": {"sizes_of_spin_moments_μB": {"Cr": 0.8}, "net_spin_moment_μB_per_formula_unit": 1.0}, "without_it_on_the_same_k_points": {"sizes_of_spin_moments_μB": {"Cr": 0.8}, "net_spin_moment_μB_per_formula_unit": 1.0}, "list_of_orders": [{"order": "spins opposed in all of the Cr–Cr pairs at 5.18 Å, none at 5.45 Å and all at 7.39 Å", "energy_meV_per_magnetic_atom": 0.0}, {"order": "parallel spins", "energy_meV_per_magnetic_atom": 0}, {"order": "spins opposed in half of the Cr–Cr pairs at 5.18 Å, half at 5.45 Å and none at 7.39 Å", "energy_meV_per_magnetic_atom": 0.4}, {"order": "spins opposed in half of the Cr–Cr pairs at 5.18 Å, half at 5.45 Å and half at 7.39 Å", "energy_meV_per_magnetic_atom": 0.4}]}, "structure": {"cell": {"a": 8.881, "b": 11.819, "c": 5.537}, "sites": [["Ca", "8b", 0.1955, 0.105, 0], ["Bi", "4a", 0, 0.4088, 0.0163], ["Cr", "4a", 0, 0.1851, 0.4521], ["O", "4a", 0, 0.0508, 0.3339], ["O", "4a", 0, 0.1827, 0.758], ["O", "8b", 0.1519, 0.4951, 0.7538], ["O", "8b", 0.1526, 0.2484, 0.3246]], "relaxed_in": "r²SCAN+U (U = 1 eV on Cr)", "starting_structure": "a calculated one from the Open Quantum Materials Database"}, "ground_state": {"method": "r²SCAN+U", "program": "dft", "energy_above_hull_meV_per_atom": 0}, "notes_on_the_results": {"notes": ["By their coarse meshes of k-points, the list's energies can be several meV off.", "The lowest orders that were compared lie within 1 meV per magnetic atom of each other, so in this method the crystal would order only below about 10 K, if at all, unless other pairs of spins couple more strongly.", "The magnetic order is undecided, since the lowest states are too close to rank with confidence. One of them has opposed spins and no net moment, and the values are for another.", "This is the lowest state found from ten collinear starts. The list's distances and energies, per Cr, are from rougher runs with fewer k-points, on the structure relaxed from parallel spins. With the full k-points, and relaxed only where that promised a gain, the best other state lies within 0.1 meV per Cr of it. The gap depends on the order: in r²SCAN+U and on the same k-points, another state, with opposed spins and no net moment, has a gap that is 0.06 eV wider. In the rougher runs, an opposed order at +0.9 meV per Cr has a gap in r²SCAN+U that is 0.13 eV wider than parallel spins'. The list leaves out further states, from +0.4 up.", "The electrons with a U may settle in several states, and this is the lowest that a search found in this cell.", "In our tests on oxides of tetravalent or pentavalent Cr, so narrow a gap in r²SCAN with a U was typically a quarter of HSE06's. So it may be several times too narrow, though the only one that we could set against measurement was too wide."]}}